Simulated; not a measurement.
{"property": "core-level binding energies and their shifts (XPS)", "surface": "bare NiAl(110)", "species": "TaCl5 (tantalum pentachloride), adsorbed whole. Its Ta is bonded to 1 Ni of the surface; 4 of its Cl are each bonded to 1 Al of the surface.", "structure_from": "r²SCAN+rVV10 in our DFT code relaxed it, after a search with a learned potential. It's the lowest structure found in which the adsorbate stays whole, and its reactions, which may lead lower, weren't searched for. In that functional it lies at -1.76 eV from the clean slab and the free adsorbate.", "series": ["Core levels after adsorption of compounds of Ta on bare NiAl(110), changing the ligands", "Core levels after adsorption of the compounds MCl5 on bare NiAl(110), changing the central atom M", "Core levels after adsorption of TaCl5 on bare silicides and aluminides, changing the compound"], "slab": "The slab was cut from the bulk crystal, with 4 atomic layers. The lowest 2 are held at the bulk's places. Here its cell has 32 Ni, 32 Al, Ta and 5 Cl in all, on 0.92 nm², which makes 1.08 of the added species per nm².", "definition": "A binding energy is the energy that takes one electron out of that atom's core shell, with the other electrons relaxed and the nuclei held, as in the main line of an X-ray photoelectron spectrum (XPS). It counts from the Fermi level. For a shift from a gas, the clean face's work function is added. A shift is this line less the other, so that a positive one is a higher binding energy. Its initial-state part is the change in the depth of the shell's Kohn–Sham level without a hole, and its final-state part is the rest, which is negative where the hole is better screened. Satellites, multiplets and vibrations are left out.", "method": "Plane-wave PAW DFT in VASP 6.6.1, in r²SCAN, RPBE and PBEsol, all on that one structure, with a cutoff of 450 eV, real-space projectors, Gaussian smearing of 0.15 eV, a Γ-centred 3×3 mesh, and the Coulomb kernel cut off across the vacuum. The PAW files are Ni, Al_GW, Ta_pv and Cl_GW. Each energy is the difference of two self-consistent total energies, with and without the hole (ΔSCF). The hole is spherical and has no spin, and the rest of the core is frozen. The runs have no spin. The electron goes to the Fermi level. Our own classical correction, for a charge and its mirror image with the calculated dipole, takes out the repulsion of the hole's periodic images. Charges are Bader's, from critic2, and count the hole's own. They're only a rough guide to a shift, since a hole makes its atom's basin swell, and the border between two atoms of one element moves easily. So a species' gain of Bader electrons overstates what the hole draws from the slab, most of all where its atom is bonded to the surface. A bond here is a distance within about 0.4 Å of the sum of two covalent radii.", "scale": "The calculation gives only differences, so each functional is made to match one measured line of each element, which no shift depends on: Ta 4f7/2 at 21.6 eV from the Fermi level in tantalum (as given by the X-Ray Data Booklet); Cl 2p3/2 at 207.39 eV in HCl gas (as given by Beach, 1985); Ni 2p3/2 at 852.8 eV from the Fermi level in NiAl (as given by Hsu et al., 1988); Al 2p3/2 at 72.7 eV from the Fermi level in aluminium (as given by Preobrajenski et al., 2021).", "known_errors": "Our lab check was on faces of metals, clean and with atoms or small molecules. r²SCAN missed 19 measured shifts of the substrate's own top atoms by 0.07 eV on average, or 20% of their mean size (RPBE by 0.06 eV and PBEsol by 0.06 eV), and by 0.1 at most, and had the right sign in 15 of the 15 of 0.2 eV or more. It missed 34 binding energies by 0.20 eV on average, or 0.05% (RPBE by 0.26 eV and PBEsol by 0.27 eV), and by 0.7 at most. In a change of those from one species or surface to another it missed by 0.29 eV, or 23% of the changes' mean size. That met our own marks. It had no case like this one, with such a species on this sort of substrate, so these values' errors may be larger. A transition metal's own line in a compound is less sure: r²SCAN missed 6 measured shifts of Ti, Cr, Fe and Co between gases by 0.45 eV on average, or 18% (HSE06 by 0.30 eV). The scale of Ta and Al is set in a metallic crystal, and carries over to other materials less well. On such scales r²SCAN's binding energies of gases were off from measurements by -0.1 to +0.1 eV for Sn, -1.2 to -0.3 eV for Ti, -1.1 to -0.3 eV for Cr, +0.3 to +0.4 eV for Fe and +0.2 to +0.9 eV for Co (at most 0.3%), and no other element was tested. A distance between such a line and another element's has that error too, and shifts between like compounds should be surer. On the molecules by which we chose the PAW files, r²SCAN's shifts differed on average from those of all-electron PySCF, whose whole core relaxes, by 0.19 eV for Ta (6%; 3 molecules; 0.07 eV in the final-state part alone), 0.09 eV for Cl (3%; 7 molecules; 0.03 eV in the final-state part alone), 0.08 eV for Ni (8%; 3 molecules; 0.23 eV in the final-state part alone) and 0.15 eV for Al (6%; 6 molecules; 0.09 eV in the final-state part alone). In tests on Al, Cu or Ru, a line moved by 0.02 eV on average and 0.07 at most with the holes twice as far apart, at the same coverage (6 holes, in PBEsol); by 0.01 eV on average and 0.02 at most with a finer k-mesh (6 holes, in PBEsol); by 0.04 eV on average and 0.14 at most with a cutoff of 600 eV and exact projectors (6 holes, in r²SCAN). At the top of a tall species the holes' distance moved one by 0.11 eV. No thicker slab of a metal was tested. No shift of a surface species from a free molecule was checked against measurements, and such a one also has the error of the face's vacuum level. The lines are for this coverage, and include the field of the species in the other cells. In three PBEsol tests outside metals, a quarter of the coverage moved a line by 0.14 to 0.37 eV, or 14 to 27% of the species' change to the vacuum level. A line also depends on its structure: bonds 0.02 Å shorter moved one molecule's Hf 4f by 0.22 eV.", "substrate": {"about": "Its own lines are of a hole in a supercell of 128 atoms of the bulk crystal, at the slab's calculated lattice. The scales' crystals have lattices of their own, so even a pure metal's line can differ a little from the one that sets its scale.", "binding_energy_eV": {"Ni 2p3/2": {"r²SCAN": 852.87, "RPBE": 852.87, "PBEsol": 852.87}, "Al 2p3/2": {"r²SCAN": 72.42, "RPBE": 72.48, "PBEsol": 72.46}}, "clean_face's_work_function_eV": {"r²SCAN": 4.83, "RPBE": 4.62, "PBEsol": 4.81}, "work_function_with_the_species_in_r²SCAN_eV": 5.46}, "lines": [{"line": "Ta 4f7/2", "atom": "Ta1", "which_is": "Ta in TaCl5, bonded to 5 Cl, and to Ni of the surface", "atoms_like_it_with_itself": 1, "bond_lengths_ang": {"Cl": [2.37, 2.44, 2.44, 2.44, 2.44], "surface Ni": [2.41]}, "height_over_the_clean_face's_outermost_heavy_atom_ang": 2.3, "binding_energy_eV": {"r²SCAN": 24.63, "RPBE": 24.35, "PBEsol": 24.28}, "shifts": [{"from": "free TaCl5's Ta bonded to 5 Cl", "eV": {"r²SCAN": -4.39, "RPBE": -4.33, "PBEsol": -4.16}, "initial-state_part_in_r²SCAN_eV": -0.84, "final-state_part_in_r²SCAN_eV": -3.55}], "in_r²SCAN": {"bader_charge_without_and_with_the_hole_e": [2.13, 1.58], "species'_gain_of_bader_electrons_with_the_hole": 1.33, "correction_for_the_hole's_images_already_included_eV": 0.0}}, {"line": "Cl 2p3/2", "atom": "Cl2", "which_is": "Cl in TaCl5, bonded to Ta, and to Al of the surface", "atoms_like_it_with_itself": 4, "bond_lengths_ang": {"Ta": [2.44], "surface Al": [2.42]}, "height_over_the_clean_face's_outermost_heavy_atom_ang": 2.5, "binding_energy_eV": {"r²SCAN": 198.93, "RPBE": 198.93, "PBEsol": 198.96}, "shifts": [{"from": "free TaCl5's Cl bonded to Ta (the mean of 5 such atoms, at 205.97 eV in r²SCAN, which lie from 205.54 to 206.26)", "eV": {"r²SCAN": -2.21, "RPBE": -2.31, "PBEsol": -2.2}, "initial-state_part_in_r²SCAN_eV": 0.1, "final-state_part_in_r²SCAN_eV": -2.31}], "in_r²SCAN": {"bader_charge_without_and_with_the_hole_e": [-0.69, -0.09], "species'_gain_of_bader_electrons_with_the_hole": 0.64, "correction_for_the_hole's_images_already_included_eV": -0.01}}, {"line": "Cl 2p3/2", "atom": "Cl3", "which_is": "Cl in TaCl5, bonded to Ta", "atoms_like_it_with_itself": 1, "bond_lengths_ang": {"Ta": [2.37]}, "height_over_the_clean_face's_outermost_heavy_atom_ang": 4.7, "doubt": "The hole draws much of an electron from the slab, although it lies over 4 Å above the surface. That state may be weak in a spectrum, whose main line would then lie higher.", "binding_energy_eV": {"r²SCAN": 197.65, "RPBE": 197.73, "PBEsol": 197.76}, "shifts": [{"from": "free TaCl5's Cl bonded to Ta (the mean of 5 such atoms, at 205.97 eV in r²SCAN, which lie from 205.54 to 206.26)", "eV": {"r²SCAN": -3.49, "RPBE": -3.51, "PBEsol": -3.39}, "initial-state_part_in_r²SCAN_eV": -1.35, "final-state_part_in_r²SCAN_eV": -2.14}], "in_r²SCAN": {"bader_charge_without_and_with_the_hole_e": [-0.54, 0.02], "species'_gain_of_bader_electrons_with_the_hole": 0.87, "correction_for_the_hole's_images_already_included_eV": -0.12}}, {"line": "Ni 2p3/2", "atom": "Ni4", "which_is": "surface Ni bonded to 6 Al and 4 Ni, and to Ta of the species", "atoms_like_it_with_itself": 1, "bond_lengths_ang": {"Al": [2.44, 2.44, 2.5, 2.5, 2.5, 2.5], "Ni": [2.79, 2.79, 2.91, 2.91], "species Ta": [2.41]}, "height_over_the_clean_face's_outermost_heavy_atom_ang": -0.1, "binding_energy_eV": {"r²SCAN": 853.43, "RPBE": 853.35, "PBEsol": 853.33}, "shifts": [{"from": "the substrate's own line", "eV": {"r²SCAN": 0.55, "RPBE": 0.48, "PBEsol": 0.46}, "initial-state_part_in_r²SCAN_eV": 0.65, "final-state_part_in_r²SCAN_eV": -0.1}], "in_r²SCAN": {"bader_charge_without_and_with_the_hole_e": [-2.12, -1.45], "correction_for_the_hole's_images_already_included_eV": 0.0}}, {"line": "Al 2p3/2", "atom": "Al5", "which_is": "surface Al bonded to 6 Ni and 4 Al, and to Cl of the species", "atoms_like_it_with_itself": 4, "bond_lengths_ang": {"Ni": [2.49, 2.49, 2.5, 2.54, 2.61, 2.62], "Al": [2.87, 2.89, 3.01, 3.01], "species Cl": [2.42]}, "height_over_the_clean_face's_outermost_heavy_atom_ang": 0.1, "binding_energy_eV": {"r²SCAN": 72.85, "RPBE": 72.88, "PBEsol": 72.87}, "shifts": [{"from": "the substrate's own line", "eV": {"r²SCAN": 0.43, "RPBE": 0.41, "PBEsol": 0.41}, "initial-state_part_in_r²SCAN_eV": 0.54, "final-state_part_in_r²SCAN_eV": -0.11}], "in_r²SCAN": {"bader_charge_without_and_with_the_hole_e": [1.74, 0.25], "correction_for_the_hole's_images_already_included_eV": 0.0}}], "agreement_of_the_functionals": {"shifts_whose_sign_they_agree_on": 5, "shifts_whose_sign_they_disagree_on": 0, "their_mean_span": "0.11 eV, or 5% of the shifts' mean size"}, "clean_face's_top_atoms'_binding_energies_in_r²SCAN_eV": ["Al bonded to 6 Ni and 4 Al, 0.0 Å deep: 72.25", "Ni bonded to 6 Al and 4 Ni, 0.2 Å deep: 852.50", "Al bonded to 8 Ni and 6 Al, 2.1 Å deep: 72.27", "Ni bonded to 8 Al and 6 Ni, 2.1 Å deep: 852.83"], "structure": {"about": "In Å, with z along the outward normal. The atoms with lines are numbered, and the rest of the species and the slab's nearest atoms follow.", "cell_ang": [[11.43, 0.0, 0.0], [-5.715, 8.082, 0.0], [0.0, 0.0, 21.0]], "atoms": ["Ta1 0.00 0.00 0.00", "Cl2 -1.70 1.74 0.22", "Cl3 0.00 0.00 2.37", "Ni4 0.00 0.00 -2.41", "Al5 -1.44 2.03 -2.17", "Cl -1.67 -1.77 0.23", "Cl 1.66 1.77 0.23", "Cl 1.70 -1.74 0.22", "Al -1.44 -2.03 -2.16", "Al 1.43 2.03 -2.16", "Al 1.43 -2.03 -2.17", "Al -1.43 0.00 -4.39", "Al 1.43 0.00 -4.39", "Ni -2.86 4.04 -2.52", "Ni 0.00 4.03 -2.52", "Ni -2.91 0.00 -2.53", "Ni -2.84 2.02 -4.37", "Ni 0.00 2.01 -4.36", "Ni 0.00 -2.01 -4.36", "Al -4.32 2.03 -2.31", "Ni 2.91 0.00 -2.53", "Al -1.43 4.04 -4.41"]}, "run_times": ["the ground state of a slab in VASP, in PBEsol and then RPBE and then r²SCAN (70 atoms): 1,061 s on 16 vCPUs (AMD EPYC).", "a core hole of a slab in VASP, in PBEsol and then RPBE and then r²SCAN, 5 runs (70 atoms): 782 to 1,333 s each on 16 vCPUs (AMD EPYC, Intel Xeon)."]}